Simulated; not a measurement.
{"formula": "La5GeSi2", "space_group": "I4/mcm", "property": "phonon-limited electrical resistivity", "method": {"name": "An attempt at harmonic phonons and their coupling to the electrons by linear response in r²SCAN, without spin–orbit coupling", "program": "dft", "known_error": "In our tests, several metals that have been made had an imaginary phonon in PBEsol, and of the 48 that didn't, three had one in r²SCAN."}, "notes": ["The run wasn't on the structure given, but on the one to which it relaxes again in r²SCAN without moments.", "The remaining notes are on the crystal's structure and ground state.", "r²SCAN can give a metal moments that are too large, or that the real one lacks, and can choose the wrong order."], "structure": {"cell": {"a": 8.045, "c": 14.108}, "sites": [["La", "4c", 0, 0, 0], ["La", "16l", 0.1784, 0.6784, 0.1463], ["Ge", "4a", 0, 0, 0.25], ["Si", "8h", 0.3885, 0.8885, 0]], "relaxed_in": "r²SCAN", "starting_structure": "a calculated one from the Alexandria database"}, "values": {"resistivity_300K_microohm_cm": null}, "ground_state": {"method": "r²SCAN", "program": "dft", "energy_above_hull_meV_per_atom": 3, "magnetic_order": "ferromagnetic"}, "notes_on_the_results": {"notes": ["No value is given. The ground state has moments, which a run in PBEsol didn't keep, and this calculation is of the crystal without them.", "In r²SCAN it has an imaginary harmonic phonon, of 5.1i meV at Γ. The crystal may distort, or be held by its atoms' own motion, or the functional may be wrong. In that phonon, La has 100% of the atoms' mean square displacement. That displacement is 95% along c. Of the mean square motion between La and its nearest neighbours (Si, Ge and La), 33% is along the bonds and the rest across them."]}, "run_times": {"this_property": ["r²SCAN single point, 2 runs (16 atoms): 19 s (3×3×3 k-mesh) and 64 s (200 k-points) on 4 vCPUs (Intel Xeon).", "r²SCAN relaxation (16 atoms, 5×5×5 k-mesh, 5 steps): 18 s on 16 vCPUs (Intel Xeon).", "r²SCAN DFPT electron–phonon coupling with its ground state, Boltzmann resistivity and Eliashberg equations, stopped early after an imaginary phonon (16 atoms, 108 k-points, 4-point q-mesh): 7.1 min on 60 vCPUs (Intel Xeon).", "Together these used 7.3 vCPU-hours."]}}